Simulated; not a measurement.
{"formula": "Hf4NbZn5", "space_group": "P4/mmm", "property": "relaxed structure and formation energy", "method": {"name": "r²SCAN", "program": "dft", "known_error": "On alloys and other crystals with few anions or none in our tests, it missed measured formation enthalpies by 0.05 eV per atom and volumes by 1.5% on average. Its competing phases and elements may have used any of our builds. Put on one zero, their energies agreed within 0.13 meV per atom in nine of ten, but about one magnetic run in fifty ended in another state."}, "notes": ["A learned potential took the relaxation's first steps, and DFT finished it. No distortion of lower symmetry was looked for, except any that an order of spins or orbitals brings, so the crystal may be unstable against one.", "The values with spin–orbit coupling rest on a further run, with no atom moved and the spins started along c. All the others leave it out.", "The hull is built from a list of measured and predicted phases of these elements, in the same method. Most of those were relaxed by a learned potential and then loosely by DFT, which in a few left the potential's cell as it was.", "In our tests the cohesive energies of 22 transition metals missed by 0.4 eV per atom on average, and a compound carries its elements' errors in proportion.", "The states at the Fermi level are averaged over about 0.1 eV.", "A label such as Hf1 counts that element's sites, in the structure's order.", "The formation energy is relative to hcp Hf, bcc Nb and hcp Zn.", "Our list of phases has no other structure of this formula, so none was compared."], "caution": "Some of these results are doubtful; see the notes after them.", "structure": {"cell": {"a": 3.326, "c": 15.661}, "sites": [["Hf", "2g", 0, 0, 0.1924], ["Hf", "2g", 0, 0, 0.3974], ["Nb", "1a", 0, 0, 0], ["Zn", "1d", 0.5, 0.5, 0.5], ["Zn", "2h", 0.5, 0.5, 0.0927], ["Zn", "2h", 0.5, 0.5, 0.2944]], "relaxed_in": "r²SCAN", "before_relaxation": {"source": "a calculated one from the Alexandria database", "space_group": "P4/mmm", "cell": {"a": 3.361, "c": 15.664}, "sites": [["Hf", "2g", 0, 0, 0.1914], ["Hf", "2g", 0, 0, 0.3969], ["Nb", "1a", 0, 0, 0], ["Zn", "1d", 0.5, 0.5, 0.5], ["Zn", "2h", 0.5, 0.5, 0.0921], ["Zn", "2h", 0.5, 0.5, 0.2934]]}}, "values": {"formation_energy_eV_per_atom": -0.175, "energy_above_hull_meV_per_atom": 60, "cohesive_energy_eV_per_atom": 4.1, "band_gap_eV": 0.0, "states_at_fermi_level_per_eV_per_atom": 0.22, "unenhanced_sommerfeld_coefficient_mJ_per_K2_per_mol_of_atoms": 0.52, "density_g_per_cm3": 10.87, "volume_Å3_per_atom": 17.32, "magnetic_order": "antiferromagnetic", "kind_of_order_is_decided_in_this_method": true, "net_moment_μB_per_formula_unit": 0.0, "formation_energy_with_spin_orbit_eV_per_atom": -0.176, "band_gap_with_spin_orbit_eV": 0.0, "states_at_fermi_level_with_spin_orbit_per_eV_per_atom": 0.21, "dimensions_of_bonding": 3, "is_polar": false, "nearest_neighbours_Å": {"Nb–Zn": 2.76, "Hf–Zn": 2.82}, "neighbours": {"Hf1": "8 Zn (4 at 2.82 and 4 at 2.84 Å), 1 Nb at 3.01 Å and 5 Hf (1 at 3.21 and 4 at 3.33 Å)", "Hf2": "8 Zn at 2.85 Å and 6 Hf (2 at 3.21 and 4 at 3.33 Å)", "Nb": "8 Zn at 2.76 Å, 2 Hf at 3.01 Å and 4 Nb at 3.33 Å", "Zn1": "8 Hf at 2.85 Å and 6 Zn (2 at 3.22 and 4 at 3.33 Å)", "Zn2": "4 Nb at 2.76 Å, 4 Hf at 2.82 Å and 2 Zn at 2.90 and 3.16 Å", "Zn3": "8 Hf (4 at 2.84 and 4 at 2.85 Å) and 6 Zn (1 at 3.16, 1 at 3.22 and 4 at 3.33 Å)"}, "lowest_mixture_of_other_formulas": [{"formula": "Hf6Zn7", "space_group": "R-3m", "share_of_atoms": 0.596, "formation_energy_eV_per_atom": -0.256, "structure_is_from": "OQMD"}, {"formula": "Nb6Zn7", "space_group": "R-3m", "share_of_atoms": 0.217, "formation_energy_eV_per_atom": -0.204, "structure_is_from": "the Materials Project"}, {"formula": "Hf2Zn", "space_group": "I4/mmm", "share_of_atoms": 0.188, "formation_energy_eV_per_atom": -0.202, "structure_is_from": "the Materials Project"}], "energy_above_that_mixture_meV_per_atom": 60}, "notes_on_the_results": {"notes": ["Only some starts reach its moments, and DFT often gives such a metal moments that the real one lacks, so this one's may not be real.", "It has no gap, as the valence and conduction bands overlap, by at least 0.61 eV.", "With spin–orbit coupling it has no gap, as the valence and conduction bands overlap by at least 0.54 eV. Without it there is none, as they overlap by at least 0.61 eV. The two overlaps come from different k-points, so a change in them needn't all be the coupling's."]}, "run_times": {"relaxation_and_ground_state": ["The learned potential PET-MAD, first guess at the structure, which DFT may not use (10 atoms): 12 s on 4 vCPUs (AMD EPYC).", "r²SCAN single point, 7 runs (10 atoms): from 17 s (256 k-points, light settings) to 34 s (256 k-points, spin-polarised, light settings) on 4 vCPUs (Intel Xeon), summing to 3.1 min.", "r²SCAN single point, 6 runs (20 atoms, spin-polarised): from 11 s to 28 s (both of those: 128 k-points, light settings) on 16 vCPUs, summing to 2.0 min.", "r²SCAN relaxation, 3 runs: from 10 s (10 atoms, 484 k-points, 4 steps) to 25 s (20 atoms, 128 k-points, spin-polarised, 4 steps) on 16 vCPUs (Intel Xeon), summing to 52 s.", "r²SCAN single point with band energies, 3 runs (20 atoms, 256 k-points, spin-polarised): from 18 s (bands at 25 k-points) to 59 s (bands at 219 k-points) on 16 vCPUs, summing to 2.2 min.", "r²SCAN single point with density of states (20 atoms, 49 k-points, 392-point k-mesh for the density of states, spin-polarised): 39 s on 16 vCPUs (Intel Xeon).", "r²SCAN+SOC single point with density of states (20 atoms, 49 k-points, 392-point k-mesh for the density of states): 3.1 min on 16 vCPUs (Intel Xeon).", "r²SCAN+SOC single point with band energies (20 atoms, 49 k-points, bands at 11 k-points): 45 s on 16 vCPUs (AMD EPYC).", "Together these used 2.8 vCPU-hours."]}}